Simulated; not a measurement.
{"formula": "Tc2Br8F", "space_group": "P-1", "property": "Bader charges", "method": {"name": "r²SCAN+rVV10, with Bader's analysis of the density", "program": "our DFT code", "known_error": "In our tests on over 100 crystals, our DFT code's and VASP's mean charges of an element differed by 0.01 e in the median, and by about 0.3 e at most, in perchlorates, where our DFT code's match a calculation with all the electrons."}, "notes": ["Sites are numbered by element in the order of the structure's list, and are given only where an element's atoms differ by 0.05 e or more.", "A Bader charge is not an oxidation state: in a salt it's usually smaller, and in an alloy it also counts how the atoms share the space.", "Our own script averages the atoms' charges, and gives any maximum of the density on a bond between two like atoms of a non-metal or metalloid to those atoms.", "Electrons between the atoms, as in an electride, count as an atom's unless the density has a maximum there.", "The remaining notes are on the crystal's structure and ground state.", "Without a U, r²SCAN+rVV10 can turn an insulating oxide or halide with moments into a metal.", "r²SCAN+rVV10 can give a metal moments that are too large, or that the real one lacks, and can choose the wrong order."], "caution": "The crystal's structure or ground state is in some doubt; see the notes after the results.", "structure": {"cell": {"a": 6.716, "b": 6.982, "c": 7.278, "alpha": 104.38, "beta": 108.96, "gamma": 90.49}, "sites": [["Tc", "2i", 0.0891, 0.7203, 0.9372], ["Br", "2i", 0.1754, 0.3705, 0.882], ["Br", "2i", 0.2188, 0.3588, 0.3706], ["Br", "2i", 0.3198, 0.8142, 0.7781], ["Br", "2i", 0.3527, 0.8166, 0.275], ["F", "1a", 0, 0, 0]], "relaxed_in": "r²SCAN+rVV10", "starting_structure": "a calculated one from the Alexandria database"}, "values": {"mean_charges_e": {"Tc": 1.54, "Br": -0.3, "F": -0.69}, "charges_of_unlike_sites_e": {"Br1": -0.33, "Br2": -0.3, "Br3": -0.25, "Br4": -0.31}, "mean_basin_volumes_Å3": {"Tc": 13.2, "Br": 33.2, "F": 13.1}}, "ground_state": {"method": "r²SCAN+rVV10", "program": "our DFT code", "energy_above_hull_meV_per_atom": 55, "magnetic_order": "ferromagnetic", "kind_of_order_is_decided_in_this_method": false}, "notes_on_the_results": {"notes": ["The remaining notes are on the crystal's structure and ground state.", "The crystal's relaxation began in space group C2/m with 11 atoms in the primitive cell, and didn't keep that symmetry.", "The magnetic order is undecided, since an order that lay near or below parallel spins in rougher runs has no final run on this structure.", "The ground state's Fermi level lies about 0.3 eV below a gap of about 0.6 eV, with 1 hole between them for every 11 atoms."]}, "run_times": {"this_property": ["Our DFT code, r²SCAN+rVV10 single point with Bader charges (22 atoms, 192 k-points, spin-polarised): 2.8 min on 16 vCPUs (Intel Xeon)."]}}